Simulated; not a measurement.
{"formula": "CuAu4", "space_group": "I4/mmm", "property": "orbital make-up of the electronic states", "method": {"name": "r²SCAN, with Löwdin's projections of the states", "program": "our DFT code", "known_error": "In our tests on 61 crystals, our DFT code and VASP agreed within 0.05 eV on a centre and 1 point on a share nine times in ten, but another choice of orbitals often changes a share by 10 to 60% of itself, and typically moves a centre by 0.1 eV, or by 0.3 for an early metal's d and 0.7 for a metal's p."}, "notes": ["Our DFT code projects the states on free atoms' orbitals, made orthogonal by Löwdin's method, and our own script averages over energy, so counts and shares are approximate.", "A shell's centre is the mean energy of the middle 80% of its filled states, over all its element's atoms, and its marks are the means around their 10% and 90% points. Its count includes its share of the bonds, so a formally empty shell has one too.", "Energies are from the Fermi level, and states are counted down to −12 eV. A shell may have gaps between its marks, so its centre is a mean and needn't be a level. Weight in a distant band can pull a mark far out, and the centre too.", "Densities of states are of both spins, and are converged to about 5%, except beside narrow peaks and in dips. Those at the Fermi level are averaged over about 0.1 eV, so beside a steep edge they take in its tail.", "These states are calculated without spin–orbit coupling, which would split Au 5d."], "caution": "Some of these results are doubtful; see the notes after them.", "structure": {"cell": {"a": 2.933, "c": 18.982}, "sites": [["Cu", "2a", 0, 0, 0], ["Au", "4e", 0, 0, 0.1963], ["Au", "4e", 0, 0, 0.4121]], "relaxed_in": "r²SCAN", "starting_structure": "a calculated one from the Alexandria database"}, "values": {"filled_shells": {"Cu 3d": {"electrons_per_atom": 9.8, "centre_eV": -2.54, "lower_mark_eV": -4.6, "upper_mark_eV": -1.7}, "Au 5d": {"electrons_per_atom": 9.8, "centre_eV": -4.41, "lower_mark_eV": -6.4, "upper_mark_eV": -2.3}}, "states_at_the_fermi_level_per_eV_per_atom": 0.27, "mean_states_per_eV_per_atom_in_ranges_from_the_fermi_level": {"−1.5 to 0 eV": 0.29, "−0.3 to 0 eV": 0.28, "0 to 0.3 eV": 0.27, "0 to 1.5 eV": 0.26}, "shares_at_the_fermi_level_percent": {"Au 5d": 25, "Cu 3d": 8, "the rest": 68}, "states_at_the_fermi_level_per_eV_per_atom_of_its_element": {"Cu 3d": 0.1, "Au 5d": 0.085}}, "ground_state": {"method": "r²SCAN", "program": "our DFT code", "energy_above_hull_meV_per_atom": 1, "magnetic_order": "none"}, "notes_on_the_results": {"notes": ["Within 1.5 eV of the Fermi level the density of states, per eV and atom and averaged over about 0.1 eV, is highest (0.38) at the lower end of that range. Within 1.5 eV of the Fermi level it is lowest (0.25) at the upper end of that range.", "The rest of the states lies in shells that aren't named, such as most elements' outer s, or in no orbital, as between the atoms. At the Fermi level it is so large that the named shells are a poor description. Most metals' empty p shells aren't projected on, so their neighbours' counts and shares take in part of that weight.", "The remaining notes are on the crystal's structure and ground state.", "Learned potentials relaxed some other structures of this formula and put them higher, and DFT didn't calculate them, so one may still be lower."]}, "run_times": {"this_property": ["Our DFT code, r²SCAN single point with density of states (5 atoms, 12×12×12 k-mesh, 23×23×23 k-mesh for the density of states): 18 s on 16 vCPUs (AMD EPYC)."]}}